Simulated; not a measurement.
{"formula": "Zr6Cu7Zn16", "space_group": "Fm-3m", "property": "orbital make-up of the electronic states", "method": {"name": "r²SCAN, with Löwdin's projections of the states", "program": "our DFT code", "known_error": "In our tests on 61 crystals, our DFT code and VASP agreed within 0.05 eV on a centre and 1 point on a share nine times in ten, but another choice of orbitals often changes a share by 10 to 60% of itself, and typically moves a centre by 0.1 eV, or by 0.3 for an early metal's d and 0.7 for a metal's p."}, "notes": ["Our DFT code projects the states on free atoms' orbitals, made orthogonal by Löwdin's method, and our own script averages over energy, so counts and shares are approximate.", "A shell's centre is the mean energy of the middle 80% of its filled states, over all its element's atoms, and its marks are the means around their 10% and 90% points. Its count includes its share of the bonds, so a formally empty shell has one too.", "In our tests against measurement (in arXiv:1505.05245 and arXiv:2007.11150), r²SCAN put the d states of Zn and Cd 1.6 to 3.2 eV too high.", "Energies are from the Fermi level, and states are counted down to −12 eV, or −17 for Zr 4d and Zn 3d. A shell may have gaps between its marks, so its centre is a mean and needn't be a level. Weight in a distant band can pull a mark far out, and the centre too.", "Densities of states are of both spins, and are converged to about 5%, except beside narrow peaks and in dips. Those at the Fermi level are averaged over about 0.1 eV, so beside a steep edge they take in its tail.", "The rest of the states lies in shells that aren't named, such as most elements' outer s, or in no orbital, as between the atoms. Most metals' empty p shells aren't projected on, so their neighbours' counts and shares take in part of that weight."], "values": {"filled_shells": {"Zr 4d": {"electrons_per_atom": 3.5, "centre_eV": -1.71, "lower_mark_eV": -5.4, "upper_mark_eV": -0.2}, "Cu 3d": {"electrons_per_atom": 9.8, "centre_eV": -3.35, "lower_mark_eV": -4.3, "upper_mark_eV": -2.5}, "Zn 3d": {"electrons_per_atom": 10.0, "centre_eV": -7.47, "lower_mark_eV": -8.0, "upper_mark_eV": -7.0}}, "states_at_the_fermi_level_per_eV_per_atom": 0.43, "mean_states_per_eV_per_atom_in_ranges_from_the_fermi_level": {"−1.5 to 0 eV": 0.54, "−0.3 to 0 eV": 0.54, "0 to 0.3 eV": 0.55, "0 to 1.5 eV": 0.41}, "shares_at_the_fermi_level_percent": {"Zr 4d": 59, "Cu 3d": 4, "Zn 3d": 2, "the rest": 35}, "states_at_the_fermi_level_per_eV_per_atom_of_its_element": {"Zr 4d": 1.25, "Cu 3d": 0.078, "Zn 3d": 0.014}}, "structure": {"cell": {"a": 11.995}, "sites": [["Zr", "24e", 0.3033, 0, 0], ["Cu", "4a", 0, 0, 0], ["Cu", "24d", 0, 0.25, 0.25], ["Zn", "32f", 0.12, 0.12, 0.12], ["Zn", "32f", 0.3319, 0.3319, 0.3319]], "relaxed_in": "r²SCAN", "starting_structure": "a calculated one from the Materials Project"}, "ground_state": {"method": "r²SCAN", "program": "our DFT code", "energy_above_hull_meV_per_atom": 0, "magnetic_order": "none"}, "notes_on_the_results": {"notes": ["Within 1.5 eV of the Fermi level the density of states, per eV and atom and averaged over about 0.1 eV, is highest (0.70) at −1.15 eV. It stays above half of that from −2.03 to +0.28 eV, which reaches beyond those 1.5 eV. Within 1.5 eV of the Fermi level it is lowest (0.20) at +0.40 eV."]}, "run_times": {"this_property": ["Our DFT code, r²SCAN single point with density of states (29 atoms, 5×5×5 k-mesh, 10×10×10 k-mesh for the density of states): 40 s on 16 vCPUs (AMD EPYC)."]}}